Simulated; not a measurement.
{"formula": "BeZnSn2As4", "space_group": "I-4", "property": "point defect", "of": {"defect": "Al on Be's site"}, "method": {"name": "DD-RSH-CAM supercell at one k-point, with the atoms held where r²SCAN left them after a search in PBEsol, and corrected for its size", "program": "VASP 6.6.1, with our DFT code for the band gap and the permittivities, and pydefect 0.10.1 for the correction", "known_error": "Seventeen donors' levels were 0.19 eV from measured ones on average, but the six deeper than 0.1 eV were 0.4 off and the worst 1.7."}, "notes": ["Charges from +1 to −1 were calculated, in a supercell of 48 atoms whose images lie 10.7 Å apart. There, at one mean-value k-point, away from Γ, VASP relaxed eight defect structures with PBEsol, and then, with r²SCAN, the best at each charge that the defect held. A relaxation stops, often at its first step in the second functional, once it is predicted to gain under 4 meV more in the first or 8 meV in the second, and that gain is counted. One that runs out of steps may have up to 50 meV left. The size correction (after Kumagai and Oba) uses a static permittivity of 14.3 to 14.4 by axis.", "Only the nearest neighbours are listed, so longer bonds may be left out.", "A shallow level's depth isn't the hybrid's own, since the model takes its mass and permittivity from the study in r²SCAN.", "The remaining notes are on the crystal's structure and ground state.", "With spin–orbit coupling a gap in r²SCAN is usually too narrow, so it needn't be nearer the real one than the gap without."], "caution": "Some of these results are doubtful; see the notes after them.", "structure": {"cell": {"a": 5.73, "c": 11.554}, "sites": [["Be", "2a", 0, 0, 0], ["Zn", "2c", 0, 0.5, 0.25], ["Sn", "2b", 0, 0, 0.5], ["Sn", "2d", 0, 0.5, 0.75], ["As", "8g", 0.2119, 0.2362, 0.1197]], "relaxed_in": "r²SCAN", "starting_structure": "a calculated one from the Open Quantum Materials Database"}, "values": {"host_band_gap_eV": 1.22, "stable_charges": [1, 0], "transition_levels": [{"charges": "+1/0", "above_valence_band_eV": 1.22, "below_conduction_band_eV": 0.0, "kind": "shallow donor"}]}, "ground_state": {"method": "r²SCAN", "program": "our DFT code", "energy_above_hull_meV_per_atom": 5, "magnetic_order": "none"}, "notes_on_the_results": {"notes": ["VASP then ran DD-RSH-CAM on two of the defect's structures and on the perfect cell, with the atoms held. Those are the states that were stable in r²SCAN or might become so, and the hybrid hasn't tested any other charge. The valence-band top is the perfect cell's highest level, moved by r²SCAN's step from its k-point to the true top, and the gap of 1.2 eV is DD-RSH-CAM's by our DFT code. These values leave out spin–orbit coupling, which narrows the ground state's gap by 0.11 eV. DD-RSH-CAM's share of exact exchange falls from 100% at short range to 8% at long range, which is the inverse of the crystal's electronic permittivity, and is half way between at 0.4 Å.", "As the Fermi level rises through the gap, the defect's charge goes from +1 to 0. (+1/0) is shallow: no deeper state of its electron was found, and a hydrogen-like model with a calculated band mass of 0.096 free-electron masses binds it by under 0.01 eV. No negative state was found to be stable in the gap.", "Counting from the valence-band top, the study from r²SCAN's energies, in HSE06's gap of 1.2 eV, has (+1/0) shallow, under 0.01 eV from the conduction-band bottom by a hydrogen-like model.", "At a charge of +1, it has 4 As at 2.44 Å, where Be had 4 As at 2.28 Å.", "In DD-RSH-CAM some of the charge is in a band at a charge of 0, so that state is left out.", "At a charge of −1 the extra electrons spread widely from each of the search's usual starting structures that settled in PBEsol, whose conduction band lies too low. So three distorted starting structures were relaxed again at a k-point where that band lies 0.29 eV higher. None gave a settled structure with those electrons localised in the gap. A DX centre isn't ruled out.", "These further numbers aren't settled. A state at a charge of 0 isn't counted, since some of the charge is in a band. If it is counted, then by DD-RSH-CAM's own states, at +1 and 0, (+1/0) lies 0.10 eV inside the conduction band. The energy of so spread an electron depends on the cell. At its one k-point, the perfect crystal's lowest empty level lies 0.38 eV above the conduction-band bottom, and the electron gains up to 0.15 eV by exchange with itself.", "The remaining notes are on the crystal's structure and ground state.", "At its size, the gap in r²SCAN is typically 20 to 40% too narrow, by our tests, and can be under half the real one."]}, "run_times": {"this_property": ["Our DFT code, r²SCAN DFPT permittivity and Born charges with their ground state (8 atoms, 200 k-points, further k-points of its own for the field's response): 72 s on 16 vCPUs (AMD EPYC).", "Our DFT code, RPA@r²SCAN dielectric matrix at one q-point with its ground state (8 atoms, 4 k-points, 791 empty bands, 150 eV screening cutoff): 13 s on 16 vCPUs (AMD EPYC).", "Our DFT code, DD-RSH-CAM single point (8 atoms, 75 k-points): 41 s on 16 vCPUs (AMD EPYC).", "Our DFT code, DD-RSH-CAM's screened stand-in single point with band energies (8 atoms, 75 k-points, bands at 2 k-points): 77 s on 16 vCPUs (AMD EPYC).", "Our DFT code, r²SCAN single point (8 atoms, 4×4×4 k-mesh): 10 s on 4 vCPUs (Intel Xeon Platinum 8488C).", "Our DFT code, HSE06 single point with band energies (8 atoms, 75 k-points, bands at 2 k-points): 56 s on 16 vCPUs (AMD EPYC).", "Our DFT code, r²SCAN single point with band energies (8 atoms, 5×5×5 k-mesh, bands at 4 k-points): 11 s on 4 vCPUs (Intel Xeon Platinum 8488C).", "Our DFT code, r²SCAN DFPT Γ-point phonons, permittivity and Born charges with their ground state (8 atoms, 200 k-points, further k-points of its own for the field's response): 5.3 min on 4 vCPUs (Intel Xeon 6975P-C).", "pydefect, finite-size charge corrections, 8 runs: 2 to 3 s each on 4 vCPUs, summing to 18 s.", "Its runs, timed or not, include those on the perfect crystal, and the semilocal search for the defect's structures."]}}